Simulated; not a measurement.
{"what": "One Ar atom of 25 eV hits TiN(111), with a full layer of F in the places of the next N, along the normal, as an ion from a plasma would", "aimed_at": "point 1 of an evenly scattered sequence", "series": "Other records change one of the energy, the projectile, the angle, the aim and the surface.", "method": "Born–Oppenheimer dynamics on r²SCAN forces from plane-wave PAW DFT in VASP, at a cutoff of 400 eV, with the PAW files Ti_sv_GW, N_GW_new, F_GW_new, O_GW_new and Ar_GW, the Γ point, Gaussian smearing of 0.2 eV and no dipole correction. Our script moved the atoms by velocity Verlet, with a varying time step. The slab was relaxed in r²SCAN, to forces of 0.03 eV/Å, and starts at rest, with no thermal or zero-point motion. The Ar arrives as a neutral atom with 25 eV far from the surface, and stands for an ion that has been neutralised on its way in. The atoms at the slab's back are on weak springs, with friction and a mass of at least 16 daltons, so that they take up the shock as a deep solid would. Atoms over 5.1 Å to the side of the first contact have a weaker friction, which takes up what would have spread sideways, unless the projectile has touched them or they're off their sites. Spin-polarised states are tried as atoms come loose. If a trial's state is lower, and the atom or group that gains the moment is loose, that gets the difference back as motion, having been pulled back by too high a state. Otherwise the difference is lost. Whatever comes clear of the slab is taken out of the cell, and its energy is corrected for the rest of its way by calculating it and the slab apart. The run ends 60 fs after the last atom had 1 eV or was on its way out, or at a limit of time or steps. It goes on for up to 510 fs after the hardest collision while a halogen, or a projectile heavier than He, is driven in and most of the energy is potential, since it may then rebound. If a bond has changed, an atom other than H is over 2 Å from its place, or the slab has gained or lost an atom, it's then relaxed with its back held, which is a sudden quench. Any fall to another spin state that VASP made by itself, between trials, counts in the total's error.", "surface": "The slab was cut from the bulk crystal, with 7 atomic layers, of which 4 are Ti. The lowest 3 are held at the bulk's places. A held layer of O covers its back. The full, ordered layer is an idealised ending. For this impact it was repeated sideways, to 1.75 times the area. The cell is Ti₈₄N₆₃O₂₁F₂₁, over 162 Å², and 9.4 Å thick. Here only 63 atoms count as its back, and the rest are free.", "known_errors": "This is one trajectory, and no yield or mean. The first collision changes smoothly with the aim and the energy, but what leaves and what damage stays can change wholly with a shift of a few tenths of an Å, as a real surface's vibrations would bring. The surface is undamaged, where one under a plasma is soon disordered. The electrons stay in their ground state, so an ion's neutralisation energy and any heating of the electrons are left out. Along the part of its path that lies no more than 1 Å outside the slab, Lindhard and Scharff's formula puts the projectile's loss to them at 0.4 eV (2% of its energy), which is only a rough guide for so slow an atom. The usual cells' sizes and frictions were tested with the learned potential NEP89 and a ZBL repulsion, on 780 impacts of Ar at 25 to 75 eV on 13 surfaces, against cells of about 800 to 1,500 atoms, which for the amorphous ones were wider but no deeper. The projectile's fate was the same in 97%, and the energy that it kept differed by a mean 0.4% of the impact's. Where either cell lost an atom off its top, both lost as many in about 70%. The counts of broken bonds differed by 28% of their mean. This sort of impact hasn't been checked against measurements.", "depths": "Depths count down from the host's top, which is the highest atom of its own elements in the slab at rest, outside any loose molecule, and are negative above that. Bonds are judged by distance.", "first_atoms_near_the_line_of_flight_in_r²SCAN": [{"atom": "F", "depth_Å": -1.24, "off_the_line_by_Å": 0.88, "bonded_to": "3 Ti", "its_shortest_bond_Å": 2.12, "Bader_charge_e": -0.8}, {"atom": "Ti", "depth_Å": 0.01, "off_the_line_by_Å": 0.86, "bonded_to": "3 N and 3 F", "its_shortest_bond_Å": 2.06, "Bader_charge_e": 1.78}, {"atom": "N", "depth_Å": 1.13, "off_the_line_by_Å": 1.45, "bonded_to": "6 Ti", "its_shortest_bond_Å": 2.06, "Bader_charge_e": -1.86}, {"atom": "N", "depth_Å": 1.13, "off_the_line_by_Å": 1.54, "bonded_to": "6 Ti", "its_shortest_bond_Å": 2.06, "Bader_charge_e": -1.86}], "outcome_in_r²SCAN": "The Ar is reflected, and keeps 1.42 eV (5.7% of its energy). Nothing else leaves within 280 fs. No bond is left broken or new.", "the_trajectory_in_r²SCAN": {"fs": 280, "steps": 118, "the_projectile's_greatest_depth_Å": -1.49, "its_closest_approaches_Å": {"F": 1.66, "N": 3.02, "Ti": 1.76}, "what_came_clear": [{"what": "Ar", "through": "the top", "clear_after_fs": 221, "kinetic_energy_far_away_eV": 1.42, "degrees_from_the_normal": 14, "turned_by_degrees": 166, "cost_of_the_rest_of_its_way_when_taken_out_eV": 0.01}], "greatest_kinetic_energy_of_one_of_the_slab's_atoms_eV": {"Ti": {"in_the_trajectory": 5.17, "from_a_head-on_collision_of_two_free_atoms": 24.8}, "N": {"in_the_trajectory": 2.0, "from_a_head-on_collision_of_two_free_atoms": 19.22}, "F": {"in_the_trajectory": 7.69, "from_a_head-on_collision_of_two_free_atoms": 21.84}}, "where_the_energy_is_at_the_end_eV": {"the_motion_of_all_that_left": 1.42, "the_motion_of_all_that_stayed": 7.36, "potential_energy": 8.6, "taken_up_by_friction": 6.89, "lost_in_changes_of_electronic_state": 0.06, "lost_by_the_total's_error": 0.67}, "some_steps": {"columns": ["fs", "the projectile's depth, Å", "its kinetic energy, eV", "its nearest atom, Å", "the slab's kinetic energy, eV", "the potential energy, eV"], "rows": [[1.2, -4.37, 25.02, "F 3.24", 0.0, -0.02], [7.1, -3.72, 24.83, "F 2.62", 0.0, 0.11], [13.0, -3.07, 23.32, "F 2.05", 0.06, 1.54], [20.4, -2.36, 14.91, "F 1.66", 2.98, 7.05], [30.5, -1.71, 5.65, "Ti 1.86", 7.54, 11.72], [35.0, -1.55, 1.7, "Ti 1.76", 8.25, 15.0], [66.4, -1.87, 0.74, "F 2.92", 8.72, 15.26], [99.4, -2.49, 0.83, "F 2.62", 7.02, 15.86], [127.4, -3.08, 1.1, "F 2.56", 9.41, 12.14], [152.7, -3.69, 1.36, "F 2.75", 9.15, 11.0], [177.9, -4.34, 1.46, "F 3.12", 12.23, 6.96], [203.0, -4.98, 1.45, "F 3.95", 10.71, 7.59], [243.1, null, null, null, 6.61, 10.52]]}}, "the_hardest_collision": {"about": "The step with the greatest force on the projectile, before anything had left. Its potential energy counts from the slab at rest and the projectile far away, and is a single point in each method on r²SCAN's structures. ", "fs": 35.0, "depth_Å": -1.55, "nearest_atom": "Ti", "distance_Å": 1.76, "r²SCAN_force_eV_per_Å": 24.2, "the_projectile's_kinetic_energy_eV": 1.7, "potential_energy_eV": {"r²SCAN": 15.01, "r²SCAN+rVV10": 14.76, "PBEsol": 13.98, "RPBE": 16.03}, "the_methods'_spread": "2.05 eV, which is 8% of the impact's energy"}, "starting_structure": {"about": "36 atoms at and beneath the first contact, relaxed in r²SCAN. All places are in Cartesian Å, with x and y from the aim, and z from the host's top. The line of flight crosses x = y = 0 at z = 3.25.", "cell": [[12.934, 4.481, 0.0], [-10.347, 8.961, 0.0], [0.0, 0.0, 23.4]], "atoms": ["F 0.88 -0.04 1.24", "F -1.71 1.45 1.24", "F -1.71 -1.53 1.24", "F 0.87 2.95 1.24", "F 0.88 -3.02 1.24", "F 3.47 1.45 1.24", "F 3.46 -1.53 1.24", "F -4.30 -0.04 1.24", "Ti 1.74 1.44 0.00", "Ti -0.86 2.94 0.00", "Ti -3.44 -1.54 0.00", "Ti -0.85 -0.04 -0.01", "Ti 1.74 -1.54 -0.01", "Ti -0.85 -3.04 -0.01", "Ti -3.44 1.45 -0.01", "Ti 4.32 -0.05 -0.01", "N 0.01 1.45 -1.13", "N 0.01 -1.54 -1.13", "N -2.57 -3.03 -1.13", "N 2.59 -3.03 -1.13", "N -2.58 -0.04 -1.14", "N 2.60 -0.05 -1.14", "N -2.58 2.94 -1.14", "N 2.60 2.94 -1.14", "N 0.01 4.43 -1.14", "N 0.01 -4.53 -1.14", "Ti 0.88 -0.05 -2.35", "Ti -1.71 1.46 -2.35", "Ti 0.87 -3.04 -2.35", "Ti 3.46 1.45 -2.35", "Ti 3.46 -1.54 -2.35", "Ti -1.71 -1.53 -2.36", "Ti 0.87 2.94 -2.36", "N -0.85 -0.04 -3.59", "N 1.73 1.45 -3.59", "N 1.74 -1.54 -3.59"]}, "run_times": ["r²SCAN relaxation in VASP (189 atoms): 15,420 s on 32 vCPUs (AMD EPYC).", "single points of a free atom or molecule in VASP, in several spin states (r²SCAN) (1 atoms): 32 s on 16 vCPUs (AMD EPYC).", "a leg of a r²SCAN trajectory in VASP, 6 runs (190 atoms): 12,885 to 28,706 s each on 32 vCPUs (AMD EPYC, Intel Xeon).", "single points in VASP (r²SCAN, r²SCAN+rVV10, PBEsol, RPBE), 2 runs (189 to 190 atoms): 11,645 to 13,145 s each on 32 vCPUs (AMD EPYC, Intel Xeon).", "single points of a free atom or molecule in VASP, in several spin states (r²SCAN, r²SCAN+rVV10, PBEsol, RPBE) (1 atoms): 54 s on 16 vCPUs (AMD EPYC).", "r²SCAN relaxation in VASP, after an impact, 2 runs (189 atoms): 5,693 to 16,203 s each on 32 vCPUs (Intel Xeon).", "r²SCAN single point in VASP, with Bader's charges by critic2 (189 atoms): 7,810 s on 32 vCPUs (AMD EPYC)."]}